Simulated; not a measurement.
{"formula": "Ag2GeO3", "space_group": "P2_12_12_1", "property": "surface energy and band edges", "of": {"face": "(0 0 1)", "termination": "Ag, with O at 0.17 Å beneath it as cut"}, "method": {"name": "r²SCAN on a slab, with HSE06 for the band edges that are marked so", "program": "dft", "known_error": "In our tests on ten faces, ionisation energies were on average 0.4 eV off in HSE06 and 0.8 in r²SCAN, and up to 1.1 and 1.7 too low (MgO), and seven faces' affinities 0.3 and 0.4 eV off on average, and up to 0.9 and 1.2; the surface energy is untested."}, "notes": ["The cut breaks 12.3 Ag–O (2.19 to 2.31 Å) and 6.2 Ag–Ag (2.91 Å) bonds per nm², besides 6.2 Ag–O (2.67 Å) contacts, for the two new faces together.", "The Ag–Ag pairs were taken for bonds by their distances alone. Here those atoms are at most weakly bonded to each other, so those pairs are better read as contacts.", "The slab is bare and stoichiometric. A learned potential (PET-OMat) chose its cut and starting positions, from which r²SCAN relaxed it, with its middle held. A reconstruction may have been missed.", "The remaining notes are on the crystal's structure and ground state.", "r²SCAN puts Cu's and Ag's filled d levels too high, so such a compound's gap is typically 0.8 to 1.5 eV too narrow, and can close."], "caution": "Some of these results are doubtful; see the notes after them.", "values": {"surface_energy_J_per_m2": 0.82, "ionisation_energy_eV": 6.42, "electron_affinity_eV": 5.99, "ionisation_energy_hse06_eV": 7.08, "electron_affinity_hse06_eV": 5.77, "gap_at_face_eV": 0.43, "tensile_surface_stress_averaged_over_directions_N_per_m": -0.6, "outer_atoms_move_out_from_slab_middle_A": {"Ag": -0.78}}, "structure": {"cell": {"a": 4.655, "b": 6.985, "c": 10.569}, "sites": [["Ag", "4a", 0.0174, 0.1039, 0.2729], ["Ag", "4a", 0.0905, 0.1292, 0.6245], ["Ge", "4a", 0.019, 0.6319, 0.5646], ["O", "4a", 0.1516, 0.9154, 0.959], ["O", "4a", 0.1945, 0.6436, 0.7107], ["O", "4a", 0.2279, 0.3282, 0.9404]], "relaxed_in": "r²SCAN", "starting_structure": "a calculated one from the Materials Project", "slab": {"atoms": 48, "thickness_A": 21.1, "surface_cell": {"a": 4.65, "b": 6.99, "gamma": 90.0}}}, "ground_state": {"method": "r²SCAN", "program": "dft", "energy_above_hull_meV_per_atom": 15, "magnetic_order": "none"}, "notes_on_the_results": {"notes": ["The surface stress isn't converged with thickness: a thinner slab gives -0.9 N/m."]}, "run_times": {"this_property": ["The learned potential PET-OMat, first guess at the structure, which DFT may not use (24 atoms): 12 s on 4 vCPUs (AMD EPYC).", "The learned potential PET-OMat, screening and relaxations of candidate slabs, 3 runs (at most 128 atoms): from 1.7 min (1 face) to 19 min (17 faces) on 16 vCPUs (AMD EPYC), summing to 24 min.", "r²SCAN relaxation in a fixed cell, 10 runs (cell with vacuum): from 34 s (48 atoms, 15 k-points, 5 steps) to 96 s (72 atoms, 10 k-points, 7 steps) on 16 vCPUs (AMD EPYC), summing to 11 min.", "r²SCAN single point, 16 runs: from 16 s (24 atoms, 126 k-points) to 74 s (72 atoms, 21 k-points, cell with vacuum) on 16 vCPUs (AMD EPYC), summing to 10 min.", "r²SCAN single point, 2 runs (24 atoms): 29 s (12 k-points, cell with vacuum) and 38 s (105 k-points) on 4 vCPUs (AMD EPYC).", "r²SCAN single point with band energies, 5 runs (cell with vacuum): from 71 s (48 atoms, 35 k-points, bands at 22 k-points) to 2.4 min (72 atoms, 21 k-points, bands at 18 k-points) on 16 vCPUs (AMD EPYC), summing to 10 min.", "r²SCAN single point with band energies (24 atoms, 64 k-points, bands at 1 k-point): 29 s on 4 vCPUs (AMD EPYC).", "HSE06 single point with band energies (24 atoms, 64 k-points, bands at 1 k-point): 1.9 min on 32 vCPUs (Intel Xeon).", "HSE06 single point, 5 runs (cell with vacuum): from 9.0 min (24 atoms, 12 k-points) to 2.6 h (48 atoms, 8 k-points) on 16 vCPUs, summing to 6.1 h.", "Together these used 113 vCPU-hours.", "These runs were for 5 cuts of its faces together."]}}